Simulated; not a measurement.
{"formula": "In7Te", "space_group": "Fm-3m", "property": "Raman spectrum", "method": {"name": "harmonic modes at Γ, from force constants by perturbation theory in r²SCAN", "program": "The DFT code, with our own scripts for the modes and their symmetries", "known_error": "In our tests on 8 metals, half of 23 measured Raman lines were met within 2.1%, but three were 13 to 15% off; none of those crystals had an imaginary mode at Γ."}, "notes": ["The k-points can move a metal's low modes far: in our tests a denser mesh raised one by half in one metal, and made a large imaginary one real in another.", "The values leave out spin–orbit coupling."], "caution": "Some of these results are doubtful; see the notes after them.", "values": {"lines_allowed_by_symmetry": 0, "strongest_line_cm-1": null, "strongest_line_percent_of_area": null, "strongest_line_efficiency_1e-9_per_cm_per_sr": null, "total_efficiency_1e-9_per_cm_per_sr": null, "lines": [], "optical_modes_by_where_symmetry_allows_them": {"infrared": "4T1u", "neither Raman nor infrared": "A2u + Eu + 2T2u"}}, "structure": {"cell": {"a": 9.636}, "sites": [["In", "4a", 0, 0, 0], ["In", "24d", 0, 0.25, 0.25], ["Te", "4b", 0.5, 0.5, 0.5]], "relaxed_in": "r²SCAN", "starting_structure": "a calculated one from the Alexandria database"}, "ground_state": {"method": "r²SCAN", "program": "dft", "energy_above_hull_meV_per_atom": 113, "magnetic_order": "none"}, "notes_on_the_results": {"notes": ["There is no first-order Raman line. Weaker scattering by pairs of phonons isn't calculated.", "No strongest line or area counts as a value, since the structure is unstable as calculated.", "An imaginary frequency means that in r²SCAN the crystal would distort along that vibration. Moving the atoms along the vibration at 24i cm⁻¹ would lower the space group to I4mm, R3m or Imm2, or further, depending on how its components are combined.", "An imaginary mode, T1u at 24i cm⁻¹, isn't Raman-active, and so isn't among the lines.", "Its harmonic spectrum, by frozen waves, has a mode of 24i cm⁻¹ at Γ, so the crystal may distort at 0 K, and all of this is for the undistorted structure."]}, "run_times": {"this_property": ["r²SCAN DFPT Γ-point phonons with their ground state (8 atoms, 432 k-points): 8.3 min on 16 vCPUs (Intel Xeon)."]}}